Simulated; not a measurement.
{"material": "IrGe on InGaP₂(001)", "family": "semiconductors under one contact", "design": {"semiconductor": "InGaP2", "face": "(001)", "contact": "IrGe"}, "name": "IrGe on InGaP₂(001)", "semiconductor": "InGaP2", "semiconductor_face": "(001)", "contact": "IrGe", "contact_structure": "MnP type", "contact_space_group": "Pnma", "spin": "none, so any magnetic order is left out", "terminating_element": null, "segregated_element": null, "method": "Periodic cells of alternating semiconductor and contact, each with two interfaces and its own orientation of the contact, which takes the strain. The learned potential PET-MAD chose each cell's endings and arrangement. Our DFT code then relaxed all but the semiconductor's middle in r²SCAN (PAW, 480 eV). A barrier joins r²SCAN's Fermi level to the bulk's HSE06 band edges through the electrostatic potential in that middle, with spin–orbit coupling in the valence edge. It and the interface energy are means of the cell's two interfaces. The interface energy is against the bulk semiconductor and the strained contact, whose strain energy is the learned potential's, at the chemical potentials given, which are in the middle of any range that is left free, and against the pure element for any added atoms. That with no reservoir has each cell at the potentials that favour it least, of those that the two crystals allow with the difference between the two mixed elements held as given. A relaxation has settled once its forces are under 0.12 eV/Å and the next step promises under 0.03 eV, or once they are under 0.35 eV/Å and two steps have gained under 0.03 eV.", "check_against_measurements": {"summary": "The calculated electron barriers were compared with 84 published values, for cleanly laid metals and a few silicides on 16 semiconductors, and their difference between two semiconductors under one contact was 0.42 eV off (root mean square), or 0.38 eV without two partly finished cases. Diamond, SiC, GaN and ZnO were then set aside, as their barriers had been 0.6 to 1.2 eV off in separate checks of changing the contact, and on the other eleven it was 0.30 eV off, against 0.58 eV for predicting none, with barriers that were 0.16 eV too low on average, and nearly 0.4 eV on ZnS, ZnTe and CdTe. The difference between two contacts on one III–V crystal was worse than predicting none, and so was that between two nitrides or other such compounds on Si or Ge. On Ge, counting a later comparison, six of the seven contacts that were calculated under 0.35 eV measure 0.49 to 0.60. The ordered alloys, InAs, GaSb, AlSb, AlP, BP, BAs, BeTe, CdSe, the polar faces of CdS, compound contacts on any of these but Si and Ge, hole barriers, interface energies and the effect of changing the face are unchecked.", "properties": {"electron barrier": {"bar": "missed, with an error in a change of 0.42 eV, against a bar of 0.40 and 1.50 for predicting no change, once two partly finished cases are counted", "least_change_taken_as_resolved": "0.45 eV"}}, "failed": {"a barrier's change between two contacts on one III–V crystal": "an error in a change of 0.22 eV, against a bar of 0.40 and 0.17 for predicting no change", "a barrier's change between two nitrides or other such compounds on Si or Ge": "an error in a change of 0.36 eV, against a bar of 0.40 and 0.26 for predicting no change"}}, "notes": ["every interface is clean and at 0 K; the search lets the outer 3 to 4 Å of each crystal mix, which for a reactive metal can take up most or all of the contact, as that may be only 11 Å thick", "the search is short and can miss the lowest arrangement, and the barriers have no image lowering or band bending", "the k-mesh is shifted to leave out the zone's centre, so states at a band's very edge aren't sampled; a negative barrier means that the Fermi level lies in the band, and its size is rough", "VASP supplied the band edges' small steps from the k-mesh to the true extrema, and the spin–orbit shift", "the two mixed elements' chemical potentials differ as the energies of formation of InP and GaP do, or as nearly as the contact allows", "InGaP₂ is an ordered crystal, which stands for the alloy with equal parts"], "caution": "Some of these results are doubtful; see the notes after them.", "electron_barrier_eV": 0.92, "hole_barrier_eV": 0.81, "hse06_band_gap_eV": 1.73, "interface_energy_J_per_m2": 0.86, "interface_energy_with_no_reservoir_J_per_m2": 1.11, "values_are": "means over the cells", "cells_without_a_result": 0, "barrier_standard_error_eV": 0.07, "barrier_standard_error_is": "from the 0.14 eV by which such a contact's cells usually scatter", "chemical_potentials_against_the_elements_eV": {"In": -0.35, "Ga": -0.64, "P": -0.35, "Ir": -0.33, "Ge": -0.33}, "cells": [{"contact_face": "(110)", "contact_strains_percent": [0.7, -4.4], "area_angstrom2": 80.1, "formula": "Ga21Ge35In20Ir36P46", "electron_barrier_eV": 0.92, "hole_barrier_eV": 0.82, "interface_energy_J_per_m2": 0.8, "rough_electron_barriers_at_the_semiconductors_upper_and_lower_faces_from_the_field_in_its_middle_eV": [0.99, 0.85], "k_mesh": [4, 4, 1], "largest_force_eV_per_angstrom": 0.075, "relaxation_settled": true, "thickest_mixed_layer_angstrom": 0.7, "contact_atoms": 71, "contact_atoms_over_3.6_angstrom_from_the_semiconductors": 42, "structure_from_the_learned_potential": {"lattice_angstrom": [[4.002, 8.004, 0.0], [-8.004, 4.002, 0.0], [2.229, 1.489, 38.548]], "species": ["Ge", "Ge", "Ge", "Ge", "Ir", "Ir", "Ir", "Ir", "Ge", "Ge", "Ge", "Ge", "Ir", "Ir", "Ge", "P", "P", "Ge", "Ir", "Ga", "Ir", "P", "P", "P", "P", "In", "In", "In", "In", "In", "P", "P", "P", "P", "P", "Ga", "Ga", "Ga", "Ga", "Ga", "P", "P", "P", "P", "P", "In", "In", "In", "In", "In", "P", "P", "P", "P", "P", "Ga", "Ga", "Ga", "Ga", "Ga", "P", "P", "P", "P", "P", "In", "In", "In", "In", "In", "P", "P", "P", "P", "P", "Ga", "Ga", "Ga", "Ga", "Ga", "P", "P", "P", "P", "P", "In", "In", "In", "In", "In", "P", "P", "P", "P", "P", "Ga", "Ga", "Ga", "P", "Ga", "Ga", "P", "P", "P", "P", "Ge", "Ir", "Ir", "Ir", "Ir", "Ge", "Ge", "Ge", "Ge", "Ir", "Ir", "Ir", "Ir", "Ge", "Ge", "Ge", "Ge", "Ir", "Ir", "Ir", "Ir", "Ge", "Ge", "Ge", "Ge", "Ir", "Ir", "Ir", "Ir", "Ge", "Ge", "Ge", "Ge", "Ir", "Ir", "Ir", "Ir", "Ge", "Ge", "Ge", "Ge", "Ir", "Ir", "Ir", "Ir", "Ge", "Ge", "Ge", "Ge", "Ir", "Ir", "Ir", "Ir"], "cartesian_positions_angstrom": [[0.667, 6.779, -16.119], [-5.403, 4.85, -16.016], [-1.458, 10.011, -15.796], [0.396, 3.963, -15.748], [-1.526, 7.603, -15.137], [0.392, 1.513, -15.068], [-3.551, 3.582, -15.079], [2.42, 5.567, -14.823], [-4.058, 7.541, -14.582], [-2.128, 1.551, -14.476], [-2.092, 5.354, -14.499], [-3.745, 11.13, -14.259], [-0.857, 3.474, -13.458], [0.906, 7.666, -13.351], [0.661, 5.284, -13.089], [-1.185, 8.535, -13.065], [0.982, 2.05, -12.924], [-4.475, 4.109, -12.805], [-4.888, 6.652, -12.384], [-4.745, 9.243, -12.355], [-2.416, 10.4, -12.29], [-2.296, 3.923, -11.633], [-2.724, 7.857, -11.627], [-7.556, 4.328, -11.537], [2.194, 8.078, -11.478], [-5.982, 6.14, -9.987], [-2.052, 5.889, -9.971], [2.069, 5.967, -9.94], [-2.051, 2.071, -9.916], [-1.987, 10.028, -9.754], [0.003, 6.008, -8.445], [0.011, 2.081, -8.382], [-4.011, 5.961, -8.323], [-3.973, 1.989, -8.267], [-4.017, 9.996, -8.263], [-3.998, 4.009, -6.978], [-4.0, 7.973, -7.004], [0.001, 0.05, -7.048], [-0.003, 4.029, -7.049], [0.01, 7.968, -7.032], [-6.015, 4.006, -5.714], [1.99, 4.003, -5.719], [2.007, 8.006, -5.726], [-1.982, 4.008, -5.71], [-1.988, 7.989, -5.72], [-2.001, 10.005, -4.164], [-6.003, 6.003, -4.164], [2.001, 6.003, -4.164], [-2.001, 2.001, -4.164], [-2.001, 6.003, -4.164], [0.0, 10.005, -2.616], [-4.002, 6.003, -2.616], [-4.002, 10.005, -2.616], [0.0, 2.001, -2.616], [0.0, 6.003, -2.616], [-4.002, 4.002, -1.308], [-4.002, 8.004, -1.308], [0.0, 0.0, -1.308], [0.0, 4.002, -1.308], [0.0, 8.004, -1.308], [-6.003, 4.002, 0.0], [2.001, 4.002, 0.0], [2.001, 8.004, 0.0], [-2.001, 4.002, 0.0], [-2.001, 8.004, 0.0], [-2.001, 10.005, 1.549], [-6.003, 6.003, 1.549], [2.001, 6.003, 1.549], [-2.001, 2.001, 1.549], [-2.001, 6.003, 1.549], [0.0, 10.005, 3.098], [-4.002, 6.003, 3.098], [-4.002, 10.005, 3.098], [0.0, 2.001, 3.098], [0.0, 6.003, 3.098], [-4.002, 4.002, 4.406], [-4.002, 8.004, 4.406], [0.0, 0.0, 4.406], [0.0, 4.002, 4.406], [0.0, 8.004, 4.406], [-6.007, 3.995, 5.738], [1.991, 3.883, 5.735], [2.016, 8.005, 5.702], [-1.998, 4.065, 5.674], [-2.004, 8.05, 5.708], [-2.086, 2.066, 7.179], [2.054, 5.938, 7.176], [-2.026, 6.058, 7.255], [-1.983, 10.028, 7.331], [-5.959, 5.902, 7.424], [0.065, 6.28, 8.661], [-3.996, 9.54, 8.738], [-0.159, 2.142, 8.814], [-3.981, 2.189, 8.859], [-3.9, 5.784, 8.944], [0.161, 4.306, 9.848], [0.589, 8.248, 9.982], [-3.743, 7.688, 10.294], [-1.074, 0.91, 10.464], [-3.705, 3.967, 10.506], [-4.337, 10.747, 10.67], [-5.963, 8.051, 11.156], [-1.403, 3.931, 11.528], [-2.384, 10.361, 11.989], [-0.249, 7.61, 12.064], [-6.462, 5.993, 12.217], [1.48, 5.951, 12.409], [-2.455, 8.07, 12.436], [-0.916, 1.892, 12.542], [-4.989, 4.022, 12.592], [-2.98, 5.737, 13.114], [3.134, 7.538, 13.333], [-3.165, 2.679, 13.489], [-4.902, 8.68, 13.732], [-1.101, 4.329, 13.835], [0.887, 8.24, 13.965], [-5.057, 6.246, 14.272], [-2.977, 10.236, 14.228], [0.332, 2.384, 14.76], [-1.507, 8.292, 14.793], [0.24, 6.093, 15.01], [-5.814, 4.157, 15.223], [-4.211, 2.195, 15.661], [1.687, 4.188, 15.739], [-2.256, 6.151, 15.674], [-0.301, 0.191, 15.744], [-2.275, 3.734, 16.16], [-4.38, 9.767, 16.35], [-4.386, 6.949, 16.696], [1.564, 8.975, 16.749], [-4.423, 4.486, 17.222], [1.485, 6.526, 17.203], [-2.452, 8.531, 17.179], [-0.479, 2.501, 17.28], [-0.974, 6.588, 17.795], [-6.933, 4.578, 17.83], [-1.178, 10.395, 18.206], [0.781, 4.401, 18.213], [0.273, 8.439, 18.837], [-5.677, 6.46, 18.764], [-1.717, 4.498, 18.767], [-3.654, 10.452, 18.797], [-1.775, 2.037, 19.372], [-3.721, 8.007, 19.324], [-3.829, 5.242, 19.773], [2.224, 7.235, 19.666], [-3.901, 2.793, 20.313], [2.134, 4.774, 20.283], [-1.935, 6.781, 20.411], [0.121, 0.793, 20.297], [-0.388, 4.824, 20.839], [-2.409, 10.856, 20.924], [-0.68, 8.701, 21.304], [-6.636, 6.67, 21.257], [0.866, 6.786, 21.678], [-5.168, 4.728, 21.869], [-1.086, 2.732, 21.899], [-3.192, 8.788, 21.943]]}, "structure_relaxed_in_r2scan": {"lattice_angstrom": [[4.002, 8.004, 0.0], [-8.004, 4.002, 0.0], [2.136, 1.506, 38.534]], "species": ["Ge", "Ge", "Ge", "Ge", "Ir", "Ir", "Ir", "Ir", "Ge", "Ge", "Ge", "Ge", "Ir", "Ir", "Ge", "P", "P", "Ge", "Ir", "Ga", "Ir", "P", "P", "P", "P", "In", "In", "In", "In", "In", "P", "P", "P", "P", "P", "Ga", "Ga", "Ga", "Ga", "Ga", "P", "P", "P", "P", "P", "In", "In", "In", "In", "In", "P", "P", "P", "P", "P", "Ga", "Ga", "Ga", "Ga", "Ga", "P", "P", "P", "P", "P", "In", "In", "In", "In", "In", "P", "P", "P", "P", "P", "Ga", "Ga", "Ga", "Ga", "Ga", "P", "P", "P", "P", "P", "In", "In", "In", "In", "In", "P", "P", "P", "P", "P", "Ga", "Ga", "Ga", "P", "Ga", "Ga", "P", "P", "P", "P", "Ge", "Ir", "Ir", "Ir", "Ir", "Ge", "Ge", "Ge", "Ge", "Ir", "Ir", "Ir", "Ir", "Ge", "Ge", "Ge", "Ge", "Ir", "Ir", "Ir", "Ir", "Ge", "Ge", "Ge", "Ge", "Ir", "Ir", "Ir", "Ir", "Ge", "Ge", "Ge", "Ge", "Ir", "Ir", "Ir", "Ir", "Ge", "Ge", "Ge", "Ge", "Ir", "Ir", "Ir", "Ir", "Ge", "Ge", "Ge", "Ge", "Ir", "Ir", "Ir", "Ir"], "cartesian_positions_angstrom": [[0.695, 6.81, -16.054], [-5.368, 4.853, -16.014], [-1.479, 10.004, -15.78], [0.461, 4.022, -15.682], [-1.523, 7.612, -15.092], [0.419, 1.553, -15.096], [-3.559, 3.572, -15.01], [2.412, 5.56, -14.756], [-4.038, 7.58, -14.583], [-2.077, 1.549, -14.505], [-2.076, 5.344, -14.461], [-3.782, 11.17, -14.273], [-0.807, 3.48, -13.424], [0.928, 7.692, -13.316], [0.704, 5.318, -12.89], [-1.16, 8.566, -13.038], [1.008, 2.033, -12.918], [-4.454, 4.128, -12.763], [-4.876, 6.63, -12.359], [-4.656, 9.233, -12.375], [-2.35, 10.462, -12.325], [-2.263, 3.95, -11.624], [-2.684, 7.863, -11.583], [-7.533, 4.332, -11.531], [2.223, 8.144, -11.46], [-5.976, 6.034, -9.973], [-2.041, 5.886, -9.926], [2.047, 5.984, -10.03], [-2.053, 2.099, -9.878], [-2.032, 9.93, -9.774], [0.03, 6.001, -8.441], [0.012, 2.083, -8.368], [-4.012, 5.951, -8.307], [-4.006, 1.99, -8.284], [-4.059, 9.987, -8.288], [-4.017, 3.993, -6.974], [-4.011, 7.977, -7.006], [-0.011, 0.038, -7.056], [0.002, 4.03, -7.04], [0.012, 7.967, -7.04], [-6.029, 4.004, -5.712], [1.99, 4.004, -5.711], [2.003, 8.007, -5.727], [-1.992, 4.008, -5.714], [-1.991, 7.991, -5.726], [-2.001, 10.005, -4.164], [-6.003, 6.003, -4.164], [2.001, 6.003, -4.164], [-2.001, 2.001, -4.164], [-2.001, 6.003, -4.164], [0.0, 10.005, -2.616], [-4.002, 6.003, -2.616], [-4.002, 10.005, -2.616], [0.0, 2.001, -2.616], [0.0, 6.003, -2.616], [-4.002, 4.002, -1.308], [-4.002, 8.004, -1.308], [0.0, 0.0, -1.308], [0.0, 4.002, -1.308], [0.0, 8.004, -1.308], [-6.003, 4.002, 0.0], [2.001, 4.002, 0.0], [2.001, 8.004, 0.0], [-2.001, 4.002, 0.0], [-2.001, 8.004, 0.0], [-2.001, 10.005, 1.549], [-6.003, 6.003, 1.549], [2.001, 6.003, 1.549], [-2.001, 2.001, 1.549], [-2.001, 6.003, 1.549], [0.0, 10.005, 3.098], [-4.002, 6.003, 3.098], [-4.002, 10.005, 3.098], [0.0, 2.001, 3.098], [0.0, 6.003, 3.098], [-4.002, 4.002, 4.406], [-4.002, 8.004, 4.406], [0.0, 0.0, 4.406], [0.0, 4.002, 4.406], [0.0, 8.004, 4.406], [-6.001, 4.007, 5.736], [1.995, 3.88, 5.725], [2.022, 8.022, 5.71], [-1.993, 4.066, 5.67], [-1.996, 8.054, 5.708], [-2.059, 2.088, 7.196], [2.089, 5.932, 7.147], [-2.0, 6.057, 7.244], [-1.944, 10.038, 7.319], [-5.917, 5.912, 7.423], [0.106, 6.263, 8.641], [-3.963, 9.558, 8.71], [-0.101, 2.189, 8.818], [-3.957, 2.197, 8.882], [-3.859, 5.775, 8.942], [0.188, 4.325, 9.891], [0.701, 8.227, 9.879], [-3.635, 7.703, 10.241], [-1.006, 0.957, 10.446], [-3.68, 3.984, 10.546], [-4.354, 10.759, 10.633], [-5.857, 8.052, 11.112], [-1.413, 3.98, 11.556], [-2.385, 10.399, 11.944], [-0.115, 7.63, 12.002], [-6.425, 6.041, 12.255], [1.628, 6.012, 12.24], [-2.246, 8.109, 12.315], [-0.908, 1.926, 12.57], [-5.022, 4.041, 12.619], [-2.977, 5.918, 13.241], [3.13, 7.6, 13.349], [-3.218, 2.661, 13.54], [-5.031, 8.652, 13.82], [-1.247, 4.289, 13.893], [0.825, 8.151, 13.977], [-5.114, 6.243, 14.36], [-3.057, 10.158, 14.198], [0.27, 2.428, 14.802], [-1.597, 8.214, 14.803], [0.139, 6.038, 15.119], [-5.878, 4.089, 15.212], [-4.319, 2.122, 15.661], [1.64, 4.182, 15.846], [-2.316, 6.117, 15.784], [-0.362, 0.195, 15.705], [-2.375, 3.688, 16.198], [-4.422, 9.805, 16.38], [-4.436, 6.937, 16.764], [1.504, 8.968, 16.761], [-4.512, 4.481, 17.2], [1.436, 6.535, 17.245], [-2.526, 8.532, 17.197], [-0.539, 2.486, 17.299], [-1.021, 6.616, 17.868], [-7.009, 4.564, 17.823], [-1.26, 10.401, 18.2], [0.721, 4.418, 18.29], [0.216, 8.461, 18.866], [-5.77, 6.466, 18.786], [-1.773, 4.501, 18.763], [-3.738, 10.459, 18.833], [-1.834, 2.046, 19.387], [-3.796, 8.018, 19.354], [-3.876, 5.276, 19.756], [2.151, 7.235, 19.702], [-3.97, 2.828, 20.282], [2.079, 4.781, 20.375], [-1.976, 6.805, 20.422], [0.044, 0.802, 20.324], [-0.46, 4.862, 20.859], [-2.463, 10.877, 20.924], [-0.727, 8.747, 21.315], [-6.753, 6.69, 21.263], [0.806, 6.824, 21.721], [-5.232, 4.769, 21.848], [-1.199, 2.773, 21.895], [-3.238, 8.813, 21.939]]}}, {"contact_face": "(001)", "contact_strains_percent": [0.1, -3.6], "area_angstrom2": 96.1, "formula": "Ga24Ge40In24Ir49P55", "electron_barrier_eV": 0.9, "hole_barrier_eV": 0.84, "interface_energy_J_per_m2": 0.84, "rough_electron_barriers_at_the_semiconductors_upper_and_lower_faces_from_the_field_in_its_middle_eV": [0.99, 0.8], "k_mesh": [4, 4, 1], "largest_force_eV_per_angstrom": 0.094, "relaxation_settled": true, "thickest_mixed_layer_angstrom": 1.0, "contact_atoms": 89, "contact_atoms_over_3.6_angstrom_from_the_semiconductors": 53, "structure_from_the_learned_potential": {"lattice_angstrom": [[4.002, 8.004, 0.0], [-8.004, 8.004, 0.0], [-1.494, -4.146, 38.518]], "species": ["Ir", "Ir", "Ir", "Ir", "Ir", "Ge", "Ge", "Ge", "Ge", "Ge", "Ge", "Ge", "Ge", "Ge", "Ge", "Ir", "Ir", "Ir", "Ir", "Ir", "Ir", "Ir", "Ir", "Ir", "P", "P", "P", "P", "P", "P", "In", "In", "In", "In", "In", "In", "P", "P", "P", "P", "P", "P", "Ga", "Ga", "Ga", "Ga", "Ga", "Ga", "P", "P", "P", "P", "P", "P", "In", "In", "In", "In", "In", "In", "P", "P", "P", "P", "P", "P", "Ga", "Ga", "Ga", "Ga", "Ga", "Ga", "P", "P", "P", "P", "P", "P", "In", "In", "In", "In", "In", "In", "P", "P", "P", "P", "P", "P", "Ga", "Ga", "Ga", "Ga", "Ga", "Ga", "P", "P", "P", "P", "P", "P", "In", "In", "In", "In", "In", "In", "P", "P", "P", "P", "P", "P", "Ga", "Ga", "Ga", "Ga", "Ga", "Ga", "Ir", "P", "P", "P", "P", "P", "P", "P", "Ir", "Ir", "Ir", "Ir", "Ir", "Ir", "Ir", "Ir", "Ir", "Ge", "Ge", "Ge", "Ge", "Ge", "Ge", "Ge", "Ge", "Ge", "Ge", "Ir", "Ir", "Ir", "Ir", "Ir", "Ir", "Ir", "Ir", "Ir", "Ir", "Ge", "Ge", "Ge", "Ge", "Ge", "Ge", "Ge", "Ge", "Ge", "Ge", "Ir", "Ir", "Ir", "Ir", "Ir", "Ir", "Ir", "Ir", "Ir", "Ir", "Ge", "Ge", "Ge", "Ge", "Ge", "Ge", "Ge", "Ge", "Ge", "Ge", "Ir", "Ir", "Ir", "Ir", "Ir"], "cartesian_positions_angstrom": [[-3.002, 12.649, -15.73], [-0.549, 7.844, -15.673], [-3.713, 6.231, -15.59], [-1.245, 1.474, -15.546], [-6.144, 11.031, -15.568], [0.374, 10.027, -14.866], [-2.84, 8.443, -14.788], [-5.312, 13.324, -14.796], [-6.034, 6.774, -14.662], [-0.358, 3.611, -14.612], [-2.249, 11.122, -14.127], [3.528, 7.969, -13.81], [0.09, 6.476, -13.781], [-3.009, 4.722, -13.719], [-5.484, 9.573, -13.638], [-4.584, 11.8, -12.983], [1.244, 8.859, -12.815], [-5.072, 5.715, -12.688], [-2.256, 6.931, -12.741], [-3.03, 9.527, -12.492], [-0.494, 11.011, -12.471], [-0.687, 4.534, -12.37], [2.103, 6.216, -12.43], [-6.709, 8.017, -12.067], [-2.213, 2.926, -11.829], [-4.346, 7.739, -11.792], [-0.887, 8.59, -11.782], [1.493, 4.036, -11.666], [-2.592, 12.153, -11.704], [3.022, 8.046, -11.307], [-1.901, 5.856, -10.206], [-6.166, 9.869, -10.116], [-6.091, 6.235, -9.98], [-1.975, 10.096, -9.873], [1.982, 5.922, -9.72], [2.066, 9.887, -9.539], [-3.951, 5.984, -8.544], [-4.097, 10.004, -8.478], [-0.095, 6.042, -8.329], [-3.974, 13.984, -8.273], [-0.051, 10.017, -8.223], [0.132, 2.022, -8.192], [-3.994, 4.092, -7.05], [-3.99, 7.979, -7.16], [-3.995, 11.948, -7.041], [0.029, -0.017, -6.956], [0.011, 4.059, -6.98], [-0.049, 7.993, -6.958], [-1.991, 12.005, -5.732], [-5.942, 7.987, -5.73], [-5.98, 12.015, -5.709], [1.993, 8.001, -5.707], [-2.007, 4.016, -5.714], [-2.064, 8.0, -5.721], [-2.001, 10.005, -4.164], [-6.003, 6.003, -4.164], [-6.003, 10.005, -4.164], [2.001, 6.003, -4.164], [-2.001, 2.001, -4.164], [-2.001, 6.003, -4.164], [0.0, 10.005, -2.616], [-4.002, 6.003, -2.616], [-4.002, 10.005, -2.616], [-4.002, 14.007, -2.616], [0.0, 2.001, -2.616], [0.0, 6.003, -2.616], [-4.002, 4.002, -1.308], [-4.002, 8.004, -1.308], [-4.002, 12.006, -1.308], [0.0, 0.0, -1.308], [0.0, 4.002, -1.308], [0.0, 8.004, -1.308], [-2.001, 12.006, 0.0], [-6.003, 8.004, 0.0], [-6.003, 12.006, 0.0], [2.001, 8.004, 0.0], [-2.001, 4.002, 0.0], [-2.001, 8.004, 0.0], [-2.001, 10.005, 1.549], [-6.003, 6.003, 1.549], [-6.003, 10.005, 1.549], [2.001, 6.003, 1.549], [-2.001, 2.001, 1.549], [-2.001, 6.003, 1.549], [0.0, 10.005, 3.098], [-4.002, 6.003, 3.098], [-4.002, 10.005, 3.098], [-4.002, 14.007, 3.098], [0.0, 2.001, 3.098], [0.0, 6.003, 3.098], [-4.002, 4.002, 4.406], [-4.002, 8.004, 4.406], [-4.002, 12.006, 4.406], [0.0, 0.0, 4.406], [0.0, 4.002, 4.406], [0.0, 8.004, 4.406], [-1.975, 12.049, 5.774], [-5.997, 7.89, 5.773], [-6.001, 11.948, 5.652], [2.014, 8.01, 5.656], [-2.033, 4.051, 5.732], [-2.01, 8.05, 5.706], [2.136, 5.972, 7.11], [2.006, 9.996, 7.197], [-6.165, 9.961, 7.207], [-2.115, 10.036, 7.296], [-2.105, 6.094, 7.294], [-5.798, 5.938, 7.524], [0.076, 5.873, 8.529], [-4.197, 10.057, 8.741], [-0.001, 9.737, 8.745], [-3.994, 14.035, 8.79], [-0.094, 2.106, 8.86], [-3.787, 6.292, 9.241], [0.056, 7.707, 9.918], [-4.389, 12.034, 9.968], [3.909, 8.045, 10.087], [-0.403, 4.233, 10.1], [-3.022, 3.001, 10.383], [-4.232, 8.406, 10.456], [-2.84, 5.293, 11.197], [1.946, 7.585, 11.327], [-1.857, 7.488, 11.315], [-2.632, 11.39, 11.45], [-6.322, 8.111, 11.663], [-5.944, 11.891, 11.899], [-0.918, 12.805, 12.048], [-1.376, 2.33, 12.144], [-2.669, 9.308, 12.554], [-0.291, 4.384, 12.589], [2.621, 5.953, 12.816], [0.375, 11.059, 12.913], [-2.556, 14.167, 12.882], [-7.0, 9.988, 12.946], [-3.946, 11.745, 13.336], [1.807, 8.585, 13.4], [-1.652, 6.79, 13.408], [-4.794, 9.504, 14.0], [0.619, 6.274, 14.123], [-3.966, 15.868, 14.117], [-2.386, 4.64, 14.175], [-1.672, 10.903, 14.23], [0.12, 3.485, 14.989], [-5.464, 6.507, 15.006], [-2.364, 8.373, 15.077], [0.838, 9.982, 15.217], [-4.798, 13.202, 15.22], [-2.49, 12.452, 15.938], [-5.587, 10.906, 15.945], [-0.776, 1.297, 15.964], [-3.19, 6.086, 15.969], [-0.031, 7.692, 15.972], [-1.269, 10.058, 16.556], [-3.54, 14.928, 16.463], [-1.919, 3.716, 16.48], [-4.522, 8.423, 16.261], [1.09, 5.24, 16.47], [-3.584, 10.67, 17.351], [2.072, 7.516, 17.297], [-0.348, 12.341, 17.287], [-6.735, 9.182, 17.34], [-1.141, 5.96, 17.394], [-0.454, 8.547, 18.337], [-2.874, 13.4, 18.29], [-1.262, 2.23, 18.322], [-3.729, 7.07, 18.273], [-6.074, 11.817, 18.303], [-2.766, 9.287, 19.19], [2.779, 6.073, 19.175], [0.319, 10.842, 19.152], [-6.045, 7.661, 19.17], [-0.335, 4.503, 19.233], [-4.009, 11.681, 19.673], [1.621, 8.493, 19.669], [-4.809, 5.274, 19.645], [0.801, 2.074, 19.693], [-1.651, 6.853, 19.691], [-1.705, 11.058, 20.599], [-4.097, 15.821, 20.573], [-2.466, 4.542, 20.438], [-4.874, 9.42, 20.482], [0.733, 6.262, 20.597], [-2.323, 8.358, 21.537], [-4.737, 13.176, 21.512], [0.817, 9.943, 21.488], [-5.601, 6.672, 21.501], [0.106, 3.52, 21.577], [0.041, 7.712, 22.488], [-2.481, 12.456, 22.51], [-0.907, 1.268, 22.397], [-3.228, 6.071, 22.21], [-5.567, 10.916, 22.391]]}, "structure_relaxed_in_r2scan": {"lattice_angstrom": [[4.002, 8.004, 0.0], [-8.004, 8.004, 0.0], [-1.512, -4.126, 38.475]], "species": ["Ir", "Ir", "Ir", "Ir", "Ir", "Ge", "Ge", "Ge", "Ge", "Ge", "Ge", "Ge", "Ge", "Ge", "Ge", "Ir", "Ir", "Ir", "Ir", "Ir", "Ir", "Ir", "Ir", "Ir", "P", "P", "P", "P", "P", "P", "In", "In", "In", "In", "In", "In", "P", "P", "P", "P", "P", "P", "Ga", "Ga", "Ga", "Ga", "Ga", "Ga", "P", "P", "P", "P", "P", "P", "In", "In", "In", "In", "In", "In", "P", "P", "P", "P", "P", "P", "Ga", "Ga", "Ga", "Ga", "Ga", "Ga", "P", "P", "P", "P", "P", "P", "In", "In", "In", "In", "In", "In", "P", "P", "P", "P", "P", "P", "Ga", "Ga", "Ga", "Ga", "Ga", "Ga", "P", "P", "P", "P", "P", "P", "In", "In", "In", "In", "In", "In", "P", "P", "P", "P", "P", "P", "Ga", "Ga", "Ga", "Ga", "Ga", "Ga", "Ir", "P", "P", "P", "P", "P", "P", "P", "Ir", "Ir", "Ir", "Ir", "Ir", "Ir", "Ir", "Ir", "Ir", "Ge", "Ge", "Ge", "Ge", "Ge", "Ge", "Ge", "Ge", "Ge", "Ge", "Ir", "Ir", "Ir", "Ir", "Ir", "Ir", "Ir", "Ir", "Ir", "Ir", "Ge", "Ge", "Ge", "Ge", "Ge", "Ge", "Ge", "Ge", "Ge", "Ge", "Ir", "Ir", "Ir", "Ir", "Ir", "Ir", "Ir", "Ir", "Ir", "Ir", "Ge", "Ge", "Ge", "Ge", "Ge", "Ge", "Ge", "Ge", "Ge", "Ge", "Ir", "Ir", "Ir", "Ir", "Ir"], "cartesian_positions_angstrom": [[-3.072, 12.604, -15.732], [-0.513, 7.83, -15.672], [-3.656, 6.228, -15.57], [-1.251, 1.443, -15.537], [-6.069, 11.041, -15.558], [0.382, 10.026, -14.87], [-2.823, 8.451, -14.828], [-5.314, 13.348, -14.787], [-5.987, 6.686, -14.792], [-0.303, 3.564, -14.618], [-2.28, 11.112, -14.11], [3.536, 7.965, -13.787], [0.105, 6.478, -13.759], [-3.003, 4.688, -13.72], [-5.508, 9.547, -13.626], [-4.532, 11.758, -12.981], [1.252, 8.849, -12.795], [-5.063, 5.743, -12.764], [-2.206, 6.845, -12.746], [-3.013, 9.424, -12.528], [-0.508, 11.001, -12.454], [-0.621, 4.483, -12.343], [2.138, 6.18, -12.433], [-6.76, 7.977, -11.984], [-2.241, 2.946, -11.807], [-4.366, 7.711, -11.871], [-0.884, 8.552, -11.757], [1.552, 4.002, -11.656], [-2.532, 12.245, -11.706], [2.973, 8.038, -11.28], [-1.939, 5.903, -10.219], [-6.136, 9.846, -10.111], [-6.157, 6.261, -9.937], [-1.931, 10.152, -9.921], [1.982, 5.928, -9.72], [2.068, 9.836, -9.527], [-3.984, 5.975, -8.545], [-4.057, 10.008, -8.503], [-0.115, 6.04, -8.356], [-4.013, 13.984, -8.218], [-0.045, 10.016, -8.228], [0.144, 2.026, -8.2], [-3.994, 4.081, -7.045], [-3.988, 7.98, -7.173], [-4.002, 11.936, -7.036], [0.011, -0.007, -6.938], [0.002, 4.059, -6.99], [-0.064, 7.993, -6.976], [-1.995, 12.001, -5.732], [-5.946, 7.994, -5.734], [-5.992, 12.011, -5.708], [1.971, 8.006, -5.704], [-2.006, 4.018, -5.714], [-2.066, 8.002, -5.724], [-2.001, 10.005, -4.164], [-6.003, 6.003, -4.164], [-6.003, 10.005, -4.164], [2.001, 6.003, -4.164], [-2.001, 2.001, -4.164], [-2.001, 6.003, -4.164], [0.0, 10.005, -2.616], [-4.002, 6.003, -2.616], [-4.002, 10.005, -2.616], [-4.002, 14.007, -2.616], [0.0, 2.001, -2.616], [0.0, 6.003, -2.616], [-4.002, 4.002, -1.308], [-4.002, 8.004, -1.308], [-4.002, 12.006, -1.308], [0.0, 0.0, -1.308], [0.0, 4.002, -1.308], [0.0, 8.004, -1.308], [-2.001, 12.006, 0.0], [-6.003, 8.004, 0.0], [-6.003, 12.006, 0.0], [2.001, 8.004, 0.0], [-2.001, 4.002, 0.0], [-2.001, 8.004, 0.0], [-2.001, 10.005, 1.549], [-6.003, 6.003, 1.549], [-6.003, 10.005, 1.549], [2.001, 6.003, 1.549], [-2.001, 2.001, 1.549], [-2.001, 6.003, 1.549], [0.0, 10.005, 3.098], [-4.002, 6.003, 3.098], [-4.002, 10.005, 3.098], [-4.002, 14.007, 3.098], [0.0, 2.001, 3.098], [0.0, 6.003, 3.098], [-4.002, 4.002, 4.406], [-4.002, 8.004, 4.406], [-4.002, 12.006, 4.406], [0.0, 0.0, 4.406], [0.0, 4.002, 4.406], [0.0, 8.004, 4.406], [-1.979, 12.046, 5.768], [-5.998, 7.897, 5.767], [-5.999, 11.957, 5.655], [2.014, 8.01, 5.662], [-2.032, 4.041, 5.736], [-2.008, 8.053, 5.713], [2.13, 5.974, 7.124], [2.001, 9.987, 7.217], [-6.165, 9.965, 7.202], [-2.112, 10.043, 7.308], [-2.098, 6.089, 7.295], [-5.824, 5.935, 7.513], [0.076, 5.884, 8.547], [-4.205, 10.053, 8.746], [-0.003, 9.773, 8.781], [-4.005, 14.057, 8.806], [-0.081, 2.111, 8.868], [-3.818, 6.292, 9.205], [0.036, 7.729, 9.924], [-4.385, 12.041, 9.953], [3.908, 8.073, 10.108], [-0.468, 4.233, 10.094], [-2.995, 3.022, 10.415], [-4.246, 8.373, 10.441], [-2.869, 5.319, 11.184], [1.933, 7.607, 11.326], [-1.888, 7.519, 11.278], [-2.647, 11.404, 11.458], [-6.315, 8.072, 11.694], [-5.953, 11.9, 11.846], [-0.91, 12.803, 12.085], [-1.363, 2.29, 12.157], [-2.682, 9.293, 12.568], [-0.247, 4.373, 12.589], [2.581, 5.967, 12.802], [0.403, 11.085, 12.937], [-2.576, 14.102, 12.896], [-6.945, 9.961, 12.993], [-4.037, 11.716, 13.303], [1.675, 8.578, 13.402], [-1.662, 6.793, 13.37], [-4.778, 9.464, 14.028], [0.589, 6.257, 14.145], [-4.029, 15.93, 14.062], [-2.343, 4.651, 14.191], [-1.678, 10.889, 14.228], [0.164, 3.457, 15.016], [-5.43, 6.511, 15.002], [-2.355, 8.352, 15.083], [0.834, 9.993, 15.263], [-4.808, 13.228, 15.202], [-2.513, 12.462, 15.887], [-5.525, 10.934, 15.941], [-0.819, 1.281, 15.971], [-3.189, 6.078, 15.986], [-0.022, 7.711, 15.976], [-1.276, 10.07, 16.554], [-3.501, 14.954, 16.387], [-1.89, 3.728, 16.477], [-4.514, 8.432, 16.289], [1.1, 5.252, 16.476], [-3.563, 10.692, 17.355], [2.075, 7.523, 17.301], [-0.364, 12.344, 17.251], [-6.744, 9.219, 17.282], [-1.129, 5.985, 17.382], [-0.455, 8.554, 18.337], [-2.891, 13.434, 18.25], [-1.276, 2.231, 18.332], [-3.716, 7.059, 18.29], [-6.05, 11.817, 18.305], [-2.768, 9.286, 19.18], [2.787, 6.072, 19.153], [0.327, 10.843, 19.111], [-6.036, 7.674, 19.107], [-0.32, 4.509, 19.201], [-3.974, 11.709, 19.668], [1.607, 8.479, 19.675], [-4.836, 5.256, 19.599], [0.804, 2.067, 19.663], [-1.637, 6.861, 19.701], [-1.69, 11.045, 20.565], [-4.086, 15.826, 20.531], [-2.469, 4.563, 20.38], [-4.876, 9.441, 20.436], [0.734, 6.263, 20.576], [-2.347, 8.368, 21.538], [-4.738, 13.203, 21.509], [0.826, 9.959, 21.456], [-5.601, 6.653, 21.422], [0.098, 3.516, 21.53], [0.07, 7.728, 22.472], [-2.487, 12.459, 22.454], [-0.921, 1.26, 22.366], [-3.232, 6.071, 22.176], [-5.567, 10.935, 22.352]]}}, {"contact_face": "(001)", "contact_strains_percent": [1.6, -5.0], "area_angstrom2": 96.1, "formula": "Ga21Ge44In24Ir48P48", "electron_barrier_eV": 0.81, "hole_barrier_eV": 0.92, "interface_energy_J_per_m2": 0.92, "rough_electron_barriers_at_the_semiconductors_upper_and_lower_faces_from_the_field_in_its_middle_eV": [0.71, 0.91], "depth_of_the_deepest_atom_whose_bonding_differs_from_the_bulks_angstrom": 3.9, "k_mesh": [6, 2, 1], "largest_force_eV_per_angstrom": 0.043, "relaxation_settled": true, "thickest_mixed_layer_angstrom": 1.0, "contact_atoms": 92, "contact_atoms_over_3.6_angstrom_from_the_semiconductors": 56, "structure_from_the_learned_potential": {"lattice_angstrom": [[4.002, 4.002, 0.0], [-12.006, 12.006, 0.0], [6.446, -2.848, 37.31]], "species": ["Ir", "Ir", "Ir", "Ir", "Ir", "Ge", "Ge", "Ge", "Ge", "Ge", "Ge", "Ge", "Ge", "Ge", "Ge", "Ir", "Ir", "Ir", "Ir", "Ir", "Ir", "Ir", "Ir", "Ir", "P", "P", "P", "P", "P", "P", "In", "In", "In", "In", "In", "In", "P", "P", "P", "P", "P", "P", "Ga", "Ga", "Ga", "Ga", "Ga", "Ga", "P", "P", "P", "P", "P", "P", "In", "In", "In", "In", "In", "In", "P", "P", "P", "P", "P", "P", "Ga", "Ga", "Ga", "Ga", "Ga", "Ga", "P", "P", "P", "P", "P", "P", "In", "In", "In", "In", "In", "In", "P", "P", "P", "P", "P", "P", "Ga", "Ga", "Ga", "Ga", "Ga", "Ga", "P", "P", "P", "P", "P", "P", "In", "In", "In", "In", "In", "In", "P", "P", "P", "P", "P", "Ge", "Ga", "Ga", "P", "Ga", "Ge", "Ge", "Ge", "Ir", "Ir", "Ir", "Ir", "Ir", "Ir", "Ir", "Ir", "Ir", "Ge", "Ge", "Ge", "Ge", "Ge", "Ge", "Ge", "Ge", "Ge", "Ge", "Ir", "Ir", "Ir", "Ir", "Ir", "Ir", "Ir", "Ir", "Ir", "Ir", "Ge", "Ge", "Ge", "Ge", "Ge", "Ge", "Ge", "Ge", "Ge", "Ge", "Ir", "Ir", "Ir", "Ir", "Ir", "Ir", "Ir", "Ir", "Ir", "Ir", "Ge", "Ge", "Ge", "Ge", "Ge", "Ge", "Ge", "Ge", "Ge", "Ge", "Ir", "Ir", "Ir", "Ir", "Ir"], "cartesian_positions_angstrom": [[-8.329, 14.618, -15.833], [-3.54, 9.798, -15.613], [-1.05, 7.282, -15.682], [1.413, 4.819, -15.716], [-5.828, 12.046, -15.713], [-9.906, 10.498, -15.144], [-5.015, 5.743, -14.94], [-2.54, 3.286, -14.907], [-7.539, 8.117, -14.698], [-0.278, 0.878, -14.789], [-2.161, 5.949, -13.98], [-9.42, 13.323, -13.997], [-4.738, 8.43, -13.78], [0.185, 3.634, -13.893], [-7.059, 11.038, -13.803], [-7.033, 13.532, -13.306], [-2.337, 8.729, -13.17], [0.273, 6.058, -13.205], [-4.525, 10.695, -12.636], [0.514, 1.541, -12.562], [-6.904, 8.954, -12.479], [-3.971, 6.22, -12.38], [2.809, 3.344, -12.434], [-1.884, 4.005, -12.444], [-0.419, 7.905, -12.048], [-5.236, 12.782, -12.016], [2.104, 5.485, -11.941], [-6.265, 6.784, -11.855], [-10.999, 11.365, -11.898], [-2.472, 7.657, -11.055], [-5.847, 9.956, -10.217], [1.937, 2.184, -10.191], [-1.899, 5.361, -9.99], [-5.956, 14.009, -9.82], [-1.988, 2.417, -9.632], [-2.054, 9.787, -9.518], [-8.098, 13.981, -8.455], [-7.863, 10.082, -8.428], [0.131, 2.061, -8.343], [-3.891, 5.925, -8.295], [-0.055, 6.017, -8.284], [-4.173, 10.012, -8.261], [-8.031, 8.079, -7.056], [-8.004, 12.027, -7.053], [-4.026, 3.996, -6.947], [-4.044, 7.963, -7.005], [0.036, -0.011, -7.101], [0.081, 4.025, -6.983], [-6.014, 12.036, -5.727], [-9.999, 11.995, -5.742], [-2.039, 8.005, -5.691], [-6.046, 7.991, -5.718], [2.076, 4.008, -5.716], [-1.969, 3.989, -5.708], [-6.003, 10.005, -4.164], [-10.005, 10.005, -4.164], [-2.001, 6.003, -4.164], [-6.003, 6.003, -4.164], [-10.005, 14.007, -4.164], [-2.001, 2.001, -4.164], [-4.002, 10.005, -2.616], [-8.004, 10.005, -2.616], [0.0, 6.003, -2.616], [-4.002, 6.003, -2.616], [-8.004, 14.007, -2.616], [0.0, 2.001, -2.616], [-8.004, 8.004, -1.308], [-8.004, 12.006, -1.308], [-4.002, 4.002, -1.308], [-4.002, 8.004, -1.308], [0.0, 0.0, -1.308], [0.0, 4.002, -1.308], [-6.003, 12.006, 0.0], [-10.005, 12.006, 0.0], [-2.001, 8.004, 0.0], [-6.003, 8.004, 0.0], [2.001, 4.002, 0.0], [-2.001, 4.002, 0.0], [-6.003, 10.005, 1.549], [-10.005, 10.005, 1.549], [-2.001, 6.003, 1.549], [-6.003, 6.003, 1.549], [-10.005, 14.007, 1.549], [-2.001, 2.001, 1.549], [-4.002, 10.005, 3.098], [-8.004, 10.005, 3.098], [0.0, 6.003, 3.098], [-4.002, 6.003, 3.098], [-8.004, 14.007, 3.098], [0.0, 2.001, 3.098], [-8.004, 8.004, 4.406], [-8.004, 12.006, 4.406], [-4.002, 4.002, 4.406], [-4.002, 8.004, 4.406], [0.0, 0.0, 4.406], [0.0, 4.002, 4.406], [-5.988, 11.974, 5.722], [-10.007, 12.078, 5.729], [-1.992, 7.926, 5.699], [-5.991, 8.014, 5.679], [1.97, 4.138, 5.747], [-2.023, 3.89, 5.748], [-5.912, 5.979, 7.135], [-9.805, 10.029, 7.176], [-1.79, 5.901, 7.239], [-5.96, 9.956, 7.292], [1.964, 2.135, 7.234], [1.381, 6.02, 7.485], [-7.89, 13.999, 8.512], [-3.867, 9.984, 8.696], [-3.983, 5.828, 8.732], [-7.945, 9.963, 8.926], [0.816, 2.894, 9.442], [-0.692, 4.742, 9.475], [-3.62, 7.94, 9.712], [-8.001, 12.121, 9.838], [1.91, 5.87, 10.201], [-0.351, 8.239, 10.538], [-7.822, 15.125, 10.575], [-8.97, 9.119, 10.988], [-3.181, 10.488, 10.971], [1.952, 3.807, 11.26], [0.096, 1.639, 11.279], [-1.998, 3.833, 11.391], [-4.796, 6.6, 11.414], [-0.065, 5.928, 11.544], [-9.592, 11.396, 11.623], [-2.443, 8.27, 11.876], [-7.292, 13.154, 12.034], [-5.123, 11.112, 12.245], [-5.012, 8.621, 12.728], [-9.713, 13.601, 12.674], [-2.596, 5.93, 12.66], [-7.485, 10.811, 12.928], [-0.075, 3.669, 12.849], [-0.577, 0.875, 13.561], [-2.954, 3.163, 13.625], [-5.314, 5.651, 13.675], [-10.301, 10.606, 13.905], [-7.916, 8.015, 14.067], [-1.339, 7.167, 14.503], [-3.71, 9.549, 14.592], [-6.359, 12.191, 14.739], [-8.738, 14.599, 14.65], [1.121, 4.83, 14.602], [-3.314, 5.163, 15.037], [-5.755, 7.634, 15.072], [-8.262, 10.133, 15.183], [-10.776, 12.618, 15.258], [-0.921, 2.847, 15.125], [-3.29, 7.605, 16.011], [-5.716, 10.13, 15.956], [-8.319, 12.605, 16.12], [1.403, 2.947, 16.216], [-0.93, 5.266, 16.02], [-0.561, 8.015, 16.844], [-2.912, 10.43, 16.913], [-5.497, 12.86, 17.009], [-7.852, 15.378, 17.051], [1.81, 5.685, 16.926], [-4.478, 6.424, 17.818], [-6.988, 8.914, 17.724], [-9.388, 11.285, 17.878], [0.118, 1.81, 17.974], [-2.162, 4.082, 17.806], [-2.497, 8.448, 18.335], [-4.917, 10.83, 18.292], [-7.464, 13.372, 18.415], [2.157, 3.771, 18.484], [-0.165, 6.079, 18.365], [-2.561, 6.039, 19.296], [-4.996, 8.438, 19.161], [-7.367, 10.867, 19.215], [-9.892, 13.253, 19.288], [-0.263, 3.733, 19.419], [-5.38, 5.682, 20.176], [-7.775, 8.145, 19.995], [-10.134, 10.49, 20.185], [-0.609, 0.946, 20.287], [-2.955, 3.305, 20.11], [-1.341, 7.216, 21.114], [-3.853, 9.754, 21.042], [-6.14, 12.004, 21.011], [-8.595, 14.429, 21.064], [0.933, 4.967, 21.216]]}, "structure_relaxed_in_r2scan": {"lattice_angstrom": [[4.002, 4.002, 0.0], [-12.006, 12.006, 0.0], [6.551, -2.837, 37.224]], "species": ["Ir", "Ir", "Ir", "Ir", "Ir", "Ge", "Ge", "Ge", "Ge", "Ge", "Ge", "Ge", "Ge", "Ge", "Ge", "Ir", "Ir", "Ir", "Ir", "Ir", "Ir", "Ir", "Ir", "Ir", "P", "P", "P", "P", "P", "P", "In", "In", "In", "In", "In", "In", "P", "P", "P", "P", "P", "P", "Ga", "Ga", "Ga", "Ga", "Ga", "Ga", "P", "P", "P", "P", "P", "P", "In", "In", "In", "In", "In", "In", "P", "P", "P", "P", "P", "P", "Ga", "Ga", "Ga", "Ga", "Ga", "Ga", "P", "P", "P", "P", "P", "P", "In", "In", "In", "In", "In", "In", "P", "P", "P", "P", "P", "P", "Ga", "Ga", "Ga", "Ga", "Ga", "Ga", "P", "P", "P", "P", "P", "P", "In", "In", "In", "In", "In", "In", "P", "P", "P", "P", "P", "Ge", "Ga", "Ga", "P", "Ga", "Ge", "Ge", "Ge", "Ir", "Ir", "Ir", "Ir", "Ir", "Ir", "Ir", "Ir", "Ir", "Ge", "Ge", "Ge", "Ge", "Ge", "Ge", "Ge", "Ge", "Ge", "Ge", "Ir", "Ir", "Ir", "Ir", "Ir", "Ir", "Ir", "Ir", "Ir", "Ir", "Ge", "Ge", "Ge", "Ge", "Ge", "Ge", "Ge", "Ge", "Ge", "Ge", "Ir", "Ir", "Ir", "Ir", "Ir", "Ir", "Ir", "Ir", "Ir", "Ir", "Ge", "Ge", "Ge", "Ge", "Ge", "Ge", "Ge", "Ge", "Ge", "Ge", "Ir", "Ir", "Ir", "Ir", "Ir"], "cartesian_positions_angstrom": [[-8.365, 14.584, -15.798], [-3.578, 9.738, -15.637], [-1.007, 7.176, -15.629], [1.305, 4.858, -15.681], [-5.937, 12.112, -15.71], [-9.916, 10.55, -15.108], [-5.098, 5.677, -15.057], [-2.557, 3.254, -14.817], [-7.65, 8.064, -14.716], [-0.397, 0.855, -14.785], [-2.247, 5.91, -13.942], [-9.506, 13.285, -13.979], [-4.736, 8.424, -13.798], [0.172, 3.628, -13.848], [-7.147, 11.042, -13.808], [-7.083, 13.528, -13.283], [-2.318, 8.697, -13.194], [0.2, 6.022, -13.124], [-4.493, 10.672, -12.614], [0.303, 1.538, -12.548], [-6.926, 8.972, -12.529], [-3.969, 6.134, -12.24], [2.743, 3.206, -12.395], [-1.889, 3.953, -12.38], [-0.459, 7.875, -11.994], [-5.261, 12.767, -12.042], [1.964, 5.305, -11.869], [-6.24, 6.788, -11.872], [-11.045, 11.372, -11.898], [-2.566, 7.723, -11.034], [-5.836, 9.974, -10.247], [1.938, 2.191, -10.122], [-1.912, 5.373, -10.0], [-5.953, 14.023, -9.862], [-2.007, 2.47, -9.676], [-2.042, 9.815, -9.51], [-8.057, 13.963, -8.44], [-7.857, 10.074, -8.45], [0.089, 2.028, -8.342], [-3.888, 5.933, -8.27], [-0.061, 6.018, -8.294], [-4.169, 10.022, -8.257], [-8.024, 8.081, -7.052], [-7.985, 12.011, -7.057], [-4.036, 3.987, -6.947], [-4.036, 7.971, -7.001], [0.043, -0.034, -7.084], [0.077, 4.014, -7.001], [-6.005, 12.035, -5.722], [-9.986, 11.996, -5.739], [-2.039, 8.006, -5.684], [-6.039, 7.997, -5.715], [2.069, 4.007, -5.717], [-1.972, 3.988, -5.711], [-6.003, 10.005, -4.164], [-10.005, 10.005, -4.164], [-2.001, 6.003, -4.164], [-6.003, 6.003, -4.164], [-10.005, 14.007, -4.164], [-2.001, 2.001, -4.164], [-4.002, 10.005, -2.616], [-8.004, 10.005, -2.616], [0.0, 6.003, -2.616], [-4.002, 6.003, -2.616], [-8.004, 14.007, -2.616], [0.0, 2.001, -2.616], [-8.004, 8.004, -1.308], [-8.004, 12.006, -1.308], [-4.002, 4.002, -1.308], [-4.002, 8.004, -1.308], [0.0, 0.0, -1.308], [0.0, 4.002, -1.308], [-6.003, 12.006, 0.0], [-10.005, 12.006, 0.0], [-2.001, 8.004, 0.0], [-6.003, 8.004, 0.0], [2.001, 4.002, 0.0], [-2.001, 4.002, 0.0], [-6.003, 10.005, 1.549], [-10.005, 10.005, 1.549], [-2.001, 6.003, 1.549], [-6.003, 6.003, 1.549], [-10.005, 14.007, 1.549], [-2.001, 2.001, 1.549], [-4.002, 10.005, 3.098], [-8.004, 10.005, 3.098], [0.0, 6.003, 3.098], [-4.002, 6.003, 3.098], [-8.004, 14.007, 3.098], [0.0, 2.001, 3.098], [-8.004, 8.004, 4.406], [-8.004, 12.006, 4.406], [-4.002, 4.002, 4.406], [-4.002, 8.004, 4.406], [0.0, 0.0, 4.406], [0.0, 4.002, 4.406], [-5.998, 11.983, 5.722], [-10.01, 12.081, 5.724], [-1.994, 7.928, 5.699], [-5.996, 8.015, 5.674], [1.976, 4.155, 5.728], [-2.021, 3.925, 5.761], [-5.896, 5.981, 7.132], [-9.838, 10.037, 7.187], [-1.78, 5.928, 7.297], [-5.95, 9.961, 7.283], [1.924, 2.149, 7.214], [1.431, 6.025, 7.49], [-7.946, 14.048, 8.505], [-3.864, 9.987, 8.666], [-3.99, 5.81, 8.748], [-7.953, 9.962, 8.896], [0.816, 2.893, 9.45], [-0.777, 4.681, 9.514], [-3.606, 7.95, 9.692], [-7.95, 12.123, 9.787], [1.912, 5.834, 10.193], [-0.352, 8.198, 10.538], [-7.885, 15.133, 10.585], [-8.874, 9.151, 11.003], [-3.143, 10.479, 10.936], [1.861, 3.798, 11.352], [0.064, 1.588, 11.205], [-2.002, 3.772, 11.416], [-4.776, 6.588, 11.355], [-0.074, 5.902, 11.537], [-9.635, 11.443, 11.574], [-2.418, 8.242, 11.853], [-7.208, 13.103, 11.925], [-5.09, 11.096, 12.196], [-4.99, 8.612, 12.653], [-9.563, 13.677, 12.525], [-2.605, 5.897, 12.632], [-7.464, 10.816, 12.885], [-0.124, 3.599, 12.891], [-0.491, 0.84, 13.529], [-2.929, 3.12, 13.695], [-5.286, 5.638, 13.612], [-10.276, 10.557, 13.845], [-7.854, 8.039, 13.994], [-1.344, 7.183, 14.459], [-3.672, 9.547, 14.51], [-6.29, 12.18, 14.67], [-8.675, 14.549, 14.615], [1.226, 4.744, 14.543], [-3.321, 5.188, 15.02], [-5.717, 7.619, 15.017], [-8.251, 10.16, 15.138], [-10.681, 12.563, 15.234], [-0.828, 2.765, 15.157], [-3.292, 7.599, 15.944], [-5.692, 10.1, 15.908], [-8.237, 12.576, 16.081], [1.473, 2.902, 16.193], [-0.871, 5.25, 15.919], [-0.577, 7.98, 16.782], [-2.88, 10.417, 16.837], [-5.472, 12.78, 16.954], [-7.763, 15.354, 17.037], [1.815, 5.613, 16.935], [-4.453, 6.364, 17.732], [-6.988, 8.89, 17.655], [-9.323, 11.185, 17.79], [0.153, 1.762, 17.929], [-2.14, 4.056, 17.706], [-2.53, 8.429, 18.289], [-4.848, 10.764, 18.261], [-7.457, 13.315, 18.37], [2.249, 3.67, 18.458], [-0.164, 6.092, 18.336], [-2.531, 6.02, 19.208], [-4.988, 8.388, 19.078], [-7.284, 10.853, 19.13], [-9.843, 13.178, 19.225], [-0.222, 3.735, 19.3], [-5.402, 5.658, 20.086], [-7.722, 8.162, 19.948], [-10.091, 10.452, 20.053], [-0.514, 0.868, 20.256], [-2.899, 3.337, 20.047], [-1.262, 7.207, 21.038], [-3.867, 9.811, 20.978], [-6.08, 12.006, 20.933], [-8.49, 14.369, 21.002], [0.942, 4.985, 21.141]]}}, {"contact_face": "(001)", "contact_strains_percent": [5.5, 1.6], "area_angstrom2": 64.1, "formula": "Ga17Ge22In20Ir23P35", "electron_barrier_eV": 1.05, "hole_barrier_eV": 0.68, "interface_energy_J_per_m2": 0.87, "k_mesh": [6, 2, 1], "largest_force_eV_per_angstrom": 0.096, "relaxation_settled": true, "thickest_mixed_layer_angstrom": 0.3, "contact_atoms": 45, "contact_atoms_over_3.6_angstrom_from_the_semiconductors": 24, "structure_from_the_learned_potential": {"lattice_angstrom": [[4.002, 4.002, 0.0], [-8.004, 8.004, 0.0], [-3.041, 4.32, 37.097]], "species": ["Ge", "Ge", "Ge", "Ge", "Ge", "Ge", "Ir", "Ir", "Ir", "Ge", "Ir", "Ir", "P", "Ge", "P", "In", "In", "In", "In", "P", "P", "P", "P", "Ga", "Ga", "Ga", "Ga", "P", "P", "P", "P", "In", "In", "In", "In", "P", "P", "P", "P", "Ga", "Ga", "Ga", "Ga", "P", "P", "P", "P", "In", "In", "In", "In", "P", "P", "P", "P", "Ga", "Ga", "Ga", "Ga", "P", "P", "P", "P", "In", "In", "In", "In", "P", "P", "P", "P", "Ga", "Ga", "Ga", "Ga", "P", "P", "P", "P", "Ga", "In", "In", "In", "P", "In", "Ge", "Ge", "Ir", "Ir", "Ir", "Ir", "Ir", "Ir", "Ge", "Ge", "Ge", "Ge", "Ge", "Ge", "Ir", "Ir", "Ir", "Ir", "Ir", "Ir", "Ge", "Ge", "Ge", "Ge", "Ge", "Ge", "Ir", "Ir", "Ir", "Ir", "Ir", "Ir"], "cartesian_positions_angstrom": [[-2.888, 3.826, -14.688], [-5.779, 6.433, -14.682], [-0.368, 1.102, -14.502], [-1.745, 7.371, -13.474], [0.698, 4.823, -13.403], [-4.582, 10.347, -13.479], [-4.708, 7.885, -12.904], [-1.722, 4.881, -12.774], [1.01, 2.159, -12.567], [-3.946, 5.614, -12.332], [-2.319, 9.456, -12.257], [2.754, 4.48, -12.156], [-1.045, 2.89, -11.85], [-6.85, 7.913, -11.587], [-3.507, 8.061, -10.889], [-1.921, 6.006, -10.194], [2.018, 2.591, -10.067], [2.133, 5.74, -9.723], [-6.015, 6.29, -9.611], [-0.027, 6.004, -8.438], [-3.88, 5.933, -8.358], [-4.124, 10.049, -8.302], [0.154, 2.023, -8.29], [-0.016, 7.986, -7.039], [-3.988, 7.986, -7.06], [0.027, 0.019, -6.968], [-0.027, 4.008, -7.035], [-2.005, 7.999, -5.73], [-5.966, 7.984, -5.705], [1.986, 4.03, -5.715], [-2.016, 3.998, -5.726], [-2.001, 6.003, -4.164], [-6.003, 6.003, -4.164], [2.001, 2.001, -4.164], [2.001, 6.003, -4.164], [0.0, 6.003, -2.616], [-4.002, 6.003, -2.616], [-4.002, 10.005, -2.616], [0.0, 2.001, -2.616], [0.0, 8.004, -1.308], [-4.002, 8.004, -1.308], [0.0, 0.0, -1.308], [0.0, 4.002, -1.308], [-2.001, 8.004, 0.0], [-6.003, 8.004, 0.0], [2.001, 4.002, 0.0], [-2.001, 4.002, 0.0], [-2.001, 6.003, 1.549], [-6.003, 6.003, 1.549], [2.001, 2.001, 1.549], [2.001, 6.003, 1.549], [0.0, 6.003, 3.098], [-4.002, 6.003, 3.098], [-4.002, 10.005, 3.098], [0.0, 2.001, 3.098], [0.0, 8.004, 4.406], [-4.002, 8.004, 4.406], [0.0, 0.0, 4.406], [0.0, 4.002, 4.406], [-1.996, 8.01, 5.719], [-5.999, 7.987, 5.707], [1.998, 3.982, 5.719], [-2.005, 4.012, 5.7], [1.981, 6.012, 7.233], [-2.019, 6.004, 7.264], [-6.003, 9.969, 7.271], [-5.972, 6.009, 7.289], [-0.035, 1.973, 8.778], [-0.014, 6.032, 8.793], [-3.984, 9.953, 8.812], [-3.976, 6.011, 8.875], [0.055, 4.017, 10.037], [3.932, 3.949, 10.08], [-0.035, 7.998, 10.17], [-3.923, 8.003, 10.222], [-1.938, 3.867, 11.306], [-6.061, 8.065, 11.336], [1.927, 3.818, 11.444], [-1.919, 8.046, 11.643], [-6.122, 6.167, 12.603], [-1.57, 1.856, 12.858], [1.426, 1.83, 13.102], [-2.271, 4.972, 13.485], [-4.031, 6.868, 13.779], [-1.253, 7.54, 14.404], [-3.878, 10.314, 14.429], [1.21, 4.609, 15.09], [-0.245, 0.752, 15.205], [-5.525, 6.023, 15.297], [-2.747, 3.065, 15.373], [2.025, 2.479, 15.687], [-3.731, 8.169, 15.686], [-0.941, 5.227, 15.855], [-6.185, 8.092, 16.533], [-0.636, 2.749, 16.567], [-3.454, 5.251, 16.528], [3.067, 3.837, 17.577], [-2.369, 9.161, 17.572], [0.28, 6.459, 17.689], [-2.262, 6.593, 18.226], [-4.865, 9.273, 18.313], [0.518, 3.929, 18.324], [-4.271, 4.623, 18.814], [-6.866, 7.273, 18.825], [-1.533, 1.94, 18.849], [-4.313, 7.162, 19.548], [1.048, 1.832, 19.572], [-1.628, 4.536, 19.52], [-1.476, 7.374, 20.549], [-4.122, 10.024, 20.616], [1.238, 4.724, 20.649], [-5.54, 5.956, 21.407], [-0.149, 0.562, 21.375], [-2.924, 3.331, 21.31], [-3.475, 7.924, 21.877], [1.768, 2.644, 21.959], [-0.898, 5.33, 21.811]]}, "structure_relaxed_in_r2scan": {"lattice_angstrom": [[4.002, 4.002, 0.0], [-8.004, 8.004, 0.0], [-3.079, 4.339, 37.109]], "species": ["Ge", "Ge", "Ge", "Ge", "Ge", "Ge", "Ir", "Ir", "Ir", "Ge", "Ir", "Ir", "P", "Ge", "P", "In", "In", "In", "In", "P", "P", "P", "P", "Ga", "Ga", "Ga", "Ga", "P", "P", "P", "P", "In", "In", "In", "In", "P", "P", "P", "P", "Ga", "Ga", "Ga", "Ga", "P", "P", "P", "P", "In", "In", "In", "In", "P", "P", "P", "P", "Ga", "Ga", "Ga", "Ga", "P", "P", "P", "P", "In", "In", "In", "In", "P", "P", "P", "P", "Ga", "Ga", "Ga", "Ga", "P", "P", "P", "P", "Ga", "In", "In", "In", "P", "In", "Ge", "Ge", "Ir", "Ir", "Ir", "Ir", "Ir", "Ir", "Ge", "Ge", "Ge", "Ge", "Ge", "Ge", "Ir", "Ir", "Ir", "Ir", "Ir", "Ir", "Ge", "Ge", "Ge", "Ge", "Ge", "Ge", "Ir", "Ir", "Ir", "Ir", "Ir", "Ir"], "cartesian_positions_angstrom": [[-2.896, 3.778, -14.659], [-5.734, 6.442, -14.674], [-0.274, 1.086, -14.546], [-1.729, 7.373, -13.502], [0.724, 4.8, -13.386], [-4.528, 10.344, -13.506], [-4.672, 7.886, -12.874], [-1.7, 4.879, -12.795], [1.039, 2.182, -12.63], [-3.921, 5.623, -12.35], [-2.303, 9.48, -12.29], [2.821, 4.464, -12.202], [-0.995, 2.906, -11.834], [-6.766, 7.964, -11.54], [-3.355, 8.035, -10.912], [-1.916, 5.895, -10.176], [1.989, 2.606, -10.089], [2.14, 5.68, -9.752], [-6.068, 6.149, -9.604], [-0.02, 6.0, -8.447], [-3.895, 5.926, -8.374], [-4.171, 10.06, -8.281], [0.146, 2.025, -8.29], [-0.034, 7.98, -7.041], [-4.016, 7.98, -7.06], [0.006, 0.029, -6.964], [-0.041, 4.012, -7.037], [-2.022, 8.0, -5.732], [-5.987, 7.985, -5.702], [1.969, 4.032, -5.71], [-2.032, 3.999, -5.726], [-2.001, 6.003, -4.164], [-6.003, 6.003, -4.164], [2.001, 2.001, -4.164], [2.001, 6.003, -4.164], [0.0, 6.003, -2.616], [-4.002, 6.003, -2.616], [-4.002, 10.005, -2.616], [0.0, 2.001, -2.616], [0.0, 8.004, -1.308], [-4.002, 8.004, -1.308], [0.0, 0.0, -1.308], [0.0, 4.002, -1.308], [-2.001, 8.004, 0.0], [-6.003, 8.004, 0.0], [2.001, 4.002, 0.0], [-2.001, 4.002, 0.0], [-2.001, 6.003, 1.549], [-6.003, 6.003, 1.549], [2.001, 2.001, 1.549], [2.001, 6.003, 1.549], [0.0, 6.003, 3.098], [-4.002, 6.003, 3.098], [-4.002, 10.005, 3.098], [0.0, 2.001, 3.098], [0.0, 8.004, 4.406], [-4.002, 8.004, 4.406], [0.0, 0.0, 4.406], [0.0, 4.002, 4.406], [-1.998, 8.004, 5.721], [-5.999, 7.984, 5.708], [1.996, 3.986, 5.719], [-2.008, 4.012, 5.702], [1.97, 6.012, 7.236], [-2.03, 5.998, 7.271], [-6.002, 9.97, 7.265], [-5.969, 6.001, 7.287], [-0.035, 1.973, 8.768], [-0.025, 6.026, 8.804], [-3.983, 9.951, 8.808], [-3.988, 6.008, 8.886], [0.046, 4.001, 10.037], [3.936, 3.955, 10.066], [-0.058, 7.993, 10.18], [-3.944, 8.011, 10.227], [-1.953, 3.837, 11.309], [-6.071, 8.073, 11.356], [1.938, 3.814, 11.416], [-1.944, 8.033, 11.665], [-6.036, 6.168, 12.62], [-1.481, 1.825, 12.839], [1.46, 1.866, 13.114], [-2.214, 4.946, 13.487], [-3.997, 6.792, 13.8], [-1.285, 7.557, 14.476], [-3.9, 10.312, 14.49], [1.198, 4.635, 14.974], [-0.199, 0.73, 15.2], [-5.527, 6.047, 15.326], [-2.751, 3.084, 15.399], [1.984, 2.528, 15.723], [-3.716, 8.171, 15.702], [-0.92, 5.244, 15.843], [-6.179, 8.108, 16.559], [-0.618, 2.756, 16.53], [-3.45, 5.258, 16.563], [3.09, 3.845, 17.574], [-2.353, 9.17, 17.605], [0.269, 6.48, 17.694], [-2.256, 6.597, 18.237], [-4.855, 9.288, 18.311], [0.475, 3.97, 18.31], [-4.259, 4.603, 18.842], [-6.852, 7.298, 18.854], [-1.539, 1.94, 18.787], [-4.307, 7.17, 19.545], [1.049, 1.867, 19.546], [-1.613, 4.557, 19.546], [-1.489, 7.377, 20.579], [-4.121, 10.057, 20.6], [1.25, 4.754, 20.634], [-5.495, 5.949, 21.437], [-0.137, 0.612, 21.357], [-2.901, 3.319, 21.286], [-3.511, 7.993, 21.86], [1.786, 2.674, 21.9], [-0.876, 5.339, 21.831]]}}], "notes_on_the_results": {"notes": ["in cells 1 and 2 the two interfaces together are rich in the semiconductor's anions, as the search could choose among a face's endings and add atoms; a real contact with fewer to draw on could have another barrier", "the search could add or remove atoms at the chemical potentials given, as if from a reservoir, and the interface energy includes what that gained; had the two crystals been their only source, with pure elements left over or the alloy's proportions shifted, the same cells would give 1.11 J/m², or less if those elements reacted in turn", "along (001) this ordered alloy is a stack of pure planes, and the search tried only three of each face's four endings, so which parent compound's layer meets the contact, and a surplus of up to a plane, may come from that limit or from only a slight preference"]}, "run_times": ["structure search with the learned potential PET-MAD, 4 runs (117 to 192 atoms): 634 to 992 s each on 16 vCPUs (AMD EPYC, Intel Xeon).", "r²SCAN relaxation in our DFT code, 4 runs (117 to 192 atoms): 196 to 751 s each on 16 vCPUs (AMD EPYC).", "r²SCAN single point in our DFT code (158 atoms): 402 s on 60 vCPUs (AMD EPYC).", "r²SCAN single point in our DFT code, 2 runs (185 to 192 atoms): 160 to 291 s each on 60 vCPUs (AMD EPYC, Intel Xeon).", "r²SCAN single point in our DFT code (117 atoms): 118 s on 16 vCPUs (AMD EPYC)."]}